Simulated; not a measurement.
{"formula": "Co3(AsO4)2", "space_group": "P2_1/c", "property": "Bader charges", "method": {"name": "r²SCAN+U (U = 2.3 eV on Co), with Bader's analysis of the density", "program": "our DFT code", "known_error": "In our tests on over 100 crystals, our DFT code's and VASP's mean charges of an element differed by 0.01 e in the median, and by about 0.3 e at most, in perchlorates, where our DFT code's match a calculation with all the electrons."}, "notes": ["A Bader charge is not an oxidation state: in a salt it's usually smaller, and in an alloy it also counts how the atoms share the space.", "Our own script averages the atoms' charges, and gives any maximum of the density on a bond between two like atoms of a non-metal or metalloid to those atoms.", "The remaining notes are on the crystal's structure and ground state.", "In our tests on oxides, the gap in r²SCAN with a U missed measured ones by 0.5 eV on average, and was about as often too wide as too narrow.", "r²SCAN+U can choose the wrong magnetic order, or give one to a crystal that really has none."], "values": {"mean_charges_e": {"Co": 1.46, "As": 2.82, "O": -1.25}, "mean_basin_volumes_Å3": {"Co": 10.0, "As": 7.6, "O": 13.7}}, "structure": {"cell": {"a": 6.479, "b": 8.526, "c": 11.186, "beta": 90.78}, "sites": [["Co", "4e", 0.1091, 0.1687, 0.0554], ["Co", "4e", 0.2416, 0.6682, 0.6402], ["Co", "4e", 0.389, 0.0553, 0.6244], ["As", "4e", 0.1027, 0.0452, 0.3559], ["As", "4e", 0.3916, 0.5854, 0.3661], ["O", "4e", 0.0369, 0.2309, 0.3958], ["O", "4e", 0.076, 0.0961, 0.6172], ["O", "4e", 0.1374, 0.0398, 0.2064], ["O", "4e", 0.1989, 0.5699, 0.4698], ["O", "4e", 0.2953, 0.6417, 0.2322], ["O", "4e", 0.3253, 0.5024, 0.9289], ["O", "4e", 0.4279, 0.211, 0.0784], ["O", "4e", 0.4721, 0.095, 0.8264]], "relaxed_in": "r²SCAN+U (U = 2.3 eV on Co)", "starting_structure": "a calculated one from the Materials Project"}, "ground_state": {"method": "r²SCAN+U", "program": "our DFT code", "energy_above_hull_meV_per_atom": 10, "magnetic_order": "antiferromagnetic"}, "notes_on_the_results": {"notes": ["The remaining notes are on the crystal's structure and ground state.", "The crystal lies 10 meV per atom above another structure of this formula, one from the Materials Project in space group P2_1/c too but with its atoms arranged differently."]}, "run_times": {"this_property": ["Our DFT code, r²SCAN+U single point with Bader charges (52 atoms, 72 k-points, spin-polarised): 8.0 min on 16 vCPUs (AMD EPYC)."]}}